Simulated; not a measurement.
{"formula": "Ta2InB", "space_group": "P6_3/mmc", "property": "relaxed structure and formation energy", "method": {"name": "r²SCAN", "program": "dft", "known_error": "On alloys and other crystals with few anions or none in our tests, it missed measured formation enthalpies by 0.05 eV per atom and volumes by 1.5% on average. Its competing phases and elements may have used any of our builds. Put on one zero, their energies agreed within 0.13 meV per atom in nine of ten, but about one magnetic run in fifty ended in another state."}, "notes": ["A learned potential took the relaxation's first steps, and DFT finished it. No distortion of lower symmetry was looked for, except any that an order of spins or orbitals brings, so the crystal may be unstable against one.", "The values with spin–orbit coupling rest on a further run, with no atom moved. All the others leave it out.", "The hull is built from a list of measured and predicted phases of these elements, in the same method. Most of those were relaxed by a learned potential and then loosely by DFT, which in a few left the potential's cell as it was.", "In our tests the cohesive energies of 22 transition metals missed by 0.4 eV per atom on average, and a compound carries its elements' errors in proportion.", "The states at the Fermi level are averaged over about 0.1 eV.", "Our list of phases has no other structure of this formula, so none was compared."], "values": {"formation_energy_eV_per_atom": -0.458, "energy_above_hull_meV_per_atom": 7, "cohesive_energy_eV_per_atom": 6.58, "band_gap_eV": 0.0, "states_at_fermi_level_per_eV_per_atom": 0.23, "unenhanced_sommerfeld_coefficient_mJ_per_K2_per_mol_of_atoms": 0.53, "density_g_per_cm3": 12.48, "volume_Å3_per_atom": 16.21, "magnetic_order": "none", "formation_energy_with_spin_orbit_eV_per_atom": -0.467, "band_gap_with_spin_orbit_eV": 0.0, "states_at_fermi_level_with_spin_orbit_per_eV_per_atom": 0.24, "dimensions_of_bonding": 3, "is_polar": false, "nearest_neighbours_Å": {"Ta–B": 2.23, "Ta–In": 3.03}, "neighbours": {"Ta": "3 B at 2.23 Å, 3 In at 3.03 Å and 9 Ta (3 at 3.09 and 6 at 3.21 Å)", "In": "6 Ta at 3.03 Å and 6 In at 3.21 Å [anticuboctahedron]", "B": "6 Ta at 2.23 Å [BTa₆ octahedron]"}, "lowest_mixture_of_other_formulas": [{"formula": "Ta3B2", "space_group": "P4/mbm", "share_of_atoms": 0.625, "formation_energy_eV_per_atom": -0.741, "structure_is_from": "the Materials Project"}, {"formula": "In", "share_of_atoms": 0.25}, {"formula": "Ta", "space_group": "P-42_1m", "share_of_atoms": 0.125, "formation_energy_eV_per_atom": -0.01, "lies_below_the_elements_reference": true, "structure_is_from": "the Materials Project"}], "energy_above_that_mixture_meV_per_atom": 7}, "structure": {"cell": {"a": 3.209, "c": 14.545}, "sites": [["Ta", "4f", "1/3", "2/3", 0.5849], ["In", "2c", "1/3", "2/3", 0.25], ["B", "2a", 0, 0, 0]], "relaxed_in": "r²SCAN", "before_relaxation": {"source": "a calculated one from the Open Quantum Materials Database", "space_group": "P6_3/mmc", "cell": {"a": 3.223, "c": 14.611}, "sites": [["Ta", "4f", "1/3", "2/3", 0.585], ["In", "2c", "1/3", "2/3", 0.25], ["B", "2a", 0, 0, 0]]}}, "notes_on_the_results": {"notes": ["The formation energy is relative to bcc Ta, tetragonal In and α-rhombohedral B.", "No lower state came from starting with parallel spins.", "Its electrons could fill whole bands, but these overlap the next by at least 1.28 eV."]}, "run_times": {"relaxation_and_ground_state": ["The learned potential PET-MAD, first guess at the structure, which DFT may not use (8 atoms): 14 s on 4 vCPUs (AMD EPYC).", "r²SCAN single point, 5 runs (8 atoms): from 7 s (363 k-points, light settings) to 15 s (900 k-points) on 4 vCPUs (AMD EPYC), summing to 51 s.", "r²SCAN relaxation (8 atoms, 432 k-points, 5 steps): 12 s on 4 vCPUs (AMD EPYC).", "r²SCAN single point with band energies (8 atoms, 432 k-points, bands at 150 k-points): 17 s on 4 vCPUs (AMD EPYC).", "r²SCAN single point with density of states (8 atoms, 162 k-points, 1,296-point k-mesh for the density of states): 11 s on 4 vCPUs (AMD EPYC).", "r²SCAN+SOC single point with density of states (8 atoms, 162 k-points, 1,296-point k-mesh for the density of states): 15 s on 16 vCPUs (AMD EPYC).", "Together these used 11 vCPU-minutes."]}}